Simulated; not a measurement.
{"material": "amorphous W₆₄N₃₆", "nominal_atomic_percent": {"N": 36.0, "W": 64.0}, "how_its_cells_were_made": "The learned potential PET-MAD-S 1.6 cooled 6 melts of about 100 atoms (starting temperature 4200 to 4500 K) at 92 to 98 K/ps, with its pressure corrected to DFT's, to 45% of their starting temperature, and then to 300 K in a few ps. VASP, in r²SCAN at one k-point, without spin, then relaxed each glass's atoms and volume at 0 K. Springs keep nitrogen atoms from pairing while a cell is hot, so a real melt might lose that nitrogen as gas. So fast a quench leaves more disorder than a real glass has, and the composition may really crystallise or unmix.", "cell": "Number 2 of 6. One cell's values scatter about the glass's.", "atoms_in_the_cell": {"N": 36, "W": 64}, "structure": {"method": "A learned potential's quench, relaxed in r²SCAN by VASP.", "cubic_cell_side_angstrom": 10.977, "positions_angstrom": {"N": [[7.21, 9.53, 5.91], [7.28, 0.9, 0.89], [9.24, 2.02, 2.34], [5.18, 8.97, 2.73], [8.04, 4.54, 2.11], [1.56, 2.74, 5.58], [0.69, 2.91, 10.55], [1.92, 10.52, 6.45], [3.83, 7.05, 1.42], [10.08, 6.18, 0.84], [9.14, 4.48, 5.39], [0.34, 3.59, 3.47], [7.31, 1.94, 4.9], [0.72, 10.28, 0.26], [6.04, 9.07, 0.03], [4.3, 1.24, 7.0], [9.67, 0.67, 9.78], [5.87, 3.06, 1.22], [5.86, 9.88, 8.21], [1.23, 5.32, 6.4], [3.11, 9.2, 0.05], [4.3, 4.11, 3.06], [0.07, 4.46, 8.51], [2.28, 2.98, 1.82], [1.12, 1.59, 8.07], [4.07, 10.29, 5.09], [7.58, 4.66, 7.78], [9.46, 1.91, 6.65], [5.75, 7.36, 8.78], [0.37, 8.39, 8.46], [8.86, 8.72, 9.49], [5.51, 0.79, 3.25], [9.68, 10.23, 6.8], [2.83, 0.5, 2.77], [8.05, 4.35, 10.36], [1.54, 5.85, 1.17]], "W": [[0.21, 5.32, 2.49], [2.77, 0.1, 0.76], [2.83, 2.84, 10.76], [3.23, 5.2, 9.45], [4.66, 9.95, 9.87], [5.39, 6.96, 10.71], [5.34, 1.67, 10.64], [8.68, 1.15, 8.17], [0.39, 9.62, 2.11], [10.42, 9.23, 4.95], [9.31, 5.28, 8.92], [3.67, 7.62, 8.38], [1.44, 7.65, 3.81], [10.7, 6.46, 5.39], [0.56, 4.89, 10.62], [7.57, 1.07, 3.06], [6.64, 7.59, 2.67], [8.23, 0.21, 5.59], [0.72, 0.94, 10.12], [5.85, 10.53, 1.5], [3.78, 6.33, 3.53], [8.13, 8.06, 4.84], [6.18, 8.21, 7.01], [9.81, 7.47, 2.54], [8.29, 6.05, 6.56], [6.05, 0.81, 7.98], [7.93, 2.86, 0.98], [1.58, 3.52, 7.44], [9.56, 8.23, 7.54], [3.29, 8.86, 2.16], [2.37, 7.22, 10.95], [6.06, 4.93, 2.46], [1.02, 6.35, 8.24], [6.03, 6.23, 5.01], [5.38, 4.36, 10.65], [5.67, 5.52, 7.92], [9.35, 0.51, 0.82], [3.23, 4.83, 1.45], [8.01, 6.07, 0.64], [1.79, 9.41, 9.44], [8.46, 5.41, 3.8], [9.61, 2.8, 10.12], [0.13, 2.59, 1.54], [3.77, 10.12, 7.26], [2.04, 10.35, 4.39], [1.82, 4.68, 4.53], [7.13, 3.13, 8.95], [10.41, 0.66, 3.58], [1.52, 8.52, 6.63], [1.76, 2.04, 3.67], [5.93, 9.91, 4.4], [3.01, 1.09, 8.77], [3.9, 8.2, 5.34], [3.32, 5.83, 6.53], [4.65, 3.98, 5.07], [7.03, 3.57, 6.05], [5.31, 1.47, 5.26], [4.2, 2.04, 2.24], [8.57, 9.73, 2.76], [0.19, 0.57, 6.43], [7.93, 8.64, 0.18], [4.41, 3.18, 8.02], [10.3, 7.39, 10.19], [10.54, 2.87, 5.29]]}}, "density": {"method": "The volume that VASP's r²SCAN gave after the learned potential's quench.", "known_error": "Against 31 measured amorphous metals it was 3% high on average, and its root-mean-square error in a change was 9%.", "g_per_cm3": 15.4}, "resistivity": {"method": "Calculated by the Kubo–Greenwood formula, in r²SCAN without spin, by our plane-wave PAW DFT code, at 500 eV on a shifted 3×3×3 mesh. The formula's delta function is broadened to a half-width of 0.1 eV at 1/e of its height. The conductivity is averaged over the axes. The structure is VASP's relaxed one, with no thermal motion, so the temperature enters only by the Fermi function. Spin–orbit coupling, localisation beyond the cell, and a real sample's impurities, voids and surfaces are left out.", "known_error": "It narrowly missed our bar on 93 measured amorphous metals with under 40% of Mn, Fe and Co. It was about 10% low on average, and the root-mean-square error of the logarithm was 26% (32% among films), against 53% for one constant. By a split made afterwards, the 71 that are based on transition metals give 21% against 28%, with 83% of clearly different pairs in the right order, where our bar is 85%. All ten that measure over 300 µΩ cm came out at 0.4 to 0.7 of that. Only one of the 93 held nitrogen, and none was a boride or phosphide of an early transition metal.", "cautions": ["Some of these results are doubtful; see the notes after them."], "at_300_k_microohm_cm": 203.0, "at_other_broadenings_microohm_cm": {"0.05 eV": 190.0, "0.2 eV": 198.0, "0.4 eV": 187.0}, "notes_on_the_results": {"cautions": ["In this cell, the program found no broadening at which the conductivity is level at 300 K.", "The ten checked alloys that were calculated at over 200 µΩ cm came out at 0.5 to 1.4 of their measured values, and mostly too low."]}}, "density_of_states": {"method": "Our sums over the same levels, in r²SCAN without spin, by our plane-wave PAW DFT code, each broadened by exp(−x²/s²) with s = 0.15 eV, and counting both spins.", "known_error": "It wasn't checked against measurements. A measured Sommerfeld coefficient is larger than the bare one, by the electrons' coupling to vibrations and spins.", "at_the_fermi_level_per_ev_and_atom": 0.44}, "run_times": ["r²SCAN ground state and Kubo–Greenwood sums in our DFT code (100 atoms): 143 s on 16 vCPUs (AMD EPYC)."]}